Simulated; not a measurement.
{"material": "amorphous Sb₆₀As₅Se₃₅", "nominal_atomic_percent": {"As": 5.0, "Sb": 60.0, "Se": 35.0}, "how_its_cells_were_made": "A learned potential (a NEP) cooled 6 melts of about 99 atoms (starting temperature 1200 K) at 0.7 to 2.1 K/ps, under 0.3 GPa, and another, PET-MAD, annealed them. VASP, in r²SCAN+rVV10 without spin, then relaxed each glass's atoms and volume at 0 K. The melts were cooled under a load, which was chosen to bring six trial glasses near their measured densities. So fast a quench leaves more disorder than a real glass has, and the composition may really crystallise or unmix.", "remarks": ["Some of these results are doubtful; see the notes after them."], "cells": 5, "density": {"method": "The volume that VASP's r²SCAN+rVV10 gave after the learned potential's quench.", "known_error": "It was about 4% under the measured density in 32 chalcogenide glasses and films.", "g_per_cm3": 5.72}, "thermal_conductivity": {"method": "Calculated by the harmonic theory of Allen and Feldman, in r²SCAN+rVV10 without spin, by our plane-wave PAW DFT code. That relaxed each cell's atoms again at its volume, to 0.003 eV/Å, and found its force constants by perturbation theory, at 300 eV and Γ. They were interpolated to 4×4×4 wavevectors, with the long-ranged forces of the Born charges. Those forces are left out in cells 1, 3, 4 and 5, and the levels there are smeared by 0.05 eV. A mode's diffusivity sums its couplings to the others by the heat flux, and we gave that sum's delta function a Gaussian's standard deviation of 0.32 to 0.34 meV, which is four spacings of the lower half of the modes. The modes have Bose–Einstein statistics, and the structure is frozen at every temperature. Anharmonicity, the long free paths of sound waves, any electrons' heat and a film's interfaces are left out.", "known_error": "It usually reads low, and it failed its check on changes. For about 35 chalcogenide glasses and films at room temperature, it gave a median of about 0.75 of the measured value, and 0.6 to 1.15 for eight in ten. Most bulk selenides read about 0.7, as did Ge₂Sb₂Te₅, the best-measured film, while one laboratory's films and two Te-rich glasses mostly read high. It followed the changes among bulk Ge–Ga–Se glasses, but among like tellurides it did worse than assuming none. Other temperatures are unchecked, and many such glasses soften or crystallise below 600 K.", "numerical_tests": "In tests on about ten chalcogenide cells, another k-point moved the value at 300 K by up to 4%, and the recommended 500 eV by about 1% at most. Leaving out the Born charges' forces lowered it by 2 to 6%. VASP's force constants, with our own sum, gave 7% more in one cell. Twice the atoms moved GeSe₂'s by −1 ± 3%.", "cautions": ["Some of these results are doubtful; see the notes after them."], "at_300_k_w_per_m_k": 0.179, "its_standard_error_over_the_cells": 0.001, "by_cell_at_300_k_w_per_m_k": {"1": 0.182, "2": 0.174, "3": 0.179, "4": 0.179, "5": 0.179}, "thermal_diffusivity_at_300_k_mm2_per_s": 0.135, "by_temperature_w_per_m_k": {"100 K": 0.164, "150 K": 0.173, "200 K": 0.176, "250 K": 0.178, "300 K": 0.179, "400 K": 0.179, "500 K": 0.18, "600 K": 0.18}, "notes_on_the_results": {"cautions": ["In cell 4, some interpolated modes away from Γ are imaginary, and are left out.", "Cell 3: Its response to a field was very uneven, or off by over 10% by the program's estimate, so it was run again without the field."]}}, "minimum_thermal_conductivity": {"method": "Cahill and Pohl's formula, for comparison, with the speeds of sound from Voigt's averages of VASP's r²SCAN+rVV10 elastic constants. For those a learned potential proposed how the ions follow a strain.", "known_error": "It reads high. For about 35 chalcogenides, the value at 300 K was a median 1.3 times the measured one, and 1.1 to 2.1 for eight in ten. Such cells' Young's moduli average about 14% under the measured ones, so the speeds are probably a little low.", "longitudinal_and_transverse_speeds_km_per_s": [2.51, 1.37], "at_300_k_w_per_m_k": 0.3, "at_high_temperature_w_per_m_k": 0.3}, "thermodynamics": {"method": "Our harmonic sums over the same r²SCAN+rVV10 modes of our DFT code, at constant volume.", "known_error": "They weren't checked against measurements. They leave out anharmonicity, expansion, the glass transition and the configurational entropy.", "heat_capacity_j_per_g_k": {"100 K": 0.19, "150 K": 0.214, "200 K": 0.224, "250 K": 0.229, "300 K": 0.232, "400 K": 0.235, "500 K": 0.236, "600 K": 0.237}, "vibrational_entropy_at_300_k_j_per_k_and_mole_of_atoms": 46.0, "zero_point_energy_mev_per_atom": 20.4}, "vibrations": {"method": "Our sums over the same harmonic r²SCAN+rVV10 modes and Allen–Feldman diffusivities of our DFT code, with the cells pooled. A participation ratio is 1 where all atoms share a mode's energy equally.", "known_error": "They weren't checked against measurements. In four cells of various glasses, VASP's wavenumbers agreed within about 5 cm⁻¹ (root mean square). So small a cell describes the lowest band poorly, and overstates a localised mode's participation ratio.", "columns": ["per cent of the modes", "their mean diffusivity in mm²/s", "per cent of the conductivity at 300 K", "their mean participation ratio at Γ", "per cent of the infrared intensity at Γ, by the Born charges of cell 2"], "by_wavenumber_per_cm": {"0 to 20": [2.4, 0.599, 10.8, 0.38, 0.7], "20 to 40": [9.8, 0.315, 23.5, 0.49, 3.6], "40 to 60": [14.1, 0.224, 24.1, 0.52, 6.6], "60 to 80": [13.7, 0.166, 17.2, 0.48, 8.0], "80 to 100": [10.4, 0.116, 9.1, 0.38, 10.1], "100 to 120": [6.1, 0.067, 3.1, 0.22, 10.9], "120 to 140": [6.8, 0.046, 2.3, 0.18, 8.4], "140 to 160": [11.7, 0.047, 4.0, 0.24, 13.4], "160 to 180": [9.5, 0.04, 2.7, 0.2, 15.9], "180 to 200": [9.0, 0.037, 2.3, 0.16, 10.2], "200 to 220": [5.7, 0.02, 0.8, 0.1, 9.8], "220 to 240": [0.9, 0.006, 0.0, 0.04, 2.5]}}, "notes_on_the_results": {"remarks": ["1 of the 6 melts showed Bragg peaks at first, and ended amorphous only when cooled again, faster.", "1 of the 6 melts ended with crystallites or stacked layers, and is left out."]}, "run_times": ["r²SCAN+rVV10 relaxation, perturbation theory and Allen–Feldman sums in our DFT code, 4 runs (98 to 101 atoms): 871 to 1,071 s each on 16 vCPUs (AMD EPYC).", "r²SCAN+rVV10 relaxation, perturbation theory with a field and Allen–Feldman sums in our DFT code, 2 runs (99 atoms): 1,031 to 1,111 s each on 16 vCPUs (AMD EPYC)."]}